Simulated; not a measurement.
{"formula": "Co(VO)2(PO4)2", "space_group": "P2_1/c", "property": "surface energy and band edges", "of": {"face": "(0 1 0)", "terminations": ["O, with V at 0.45 Å beneath it as cut", "P, with CoO4 at 0.90 Å beneath it as cut"]}, "method": {"name": "r²SCAN+U (U = 2.3 eV on Co and 1 eV on V) on a slab, with HSE06 for the band edges that are marked so", "program": "dft", "known_error": "Magnets with a gap are untested, and on ten faces of other crystals ionisation energies were on average 0.8 eV too low in r²SCAN and 0.4 eV off in HSE06, and up to 1.7 and 1.1 too low. No slab in those tests had a U."}, "notes": ["The slab was started in the crystal's magnetic order, and no other was tried at the face.", "The moments are sizes, for each element's outermost atoms, however deep those lie. Each is within a sphere whose radius is about 0.4 of its atom's shortest bond, so a change in that bond at the face changes the value by that alone.", "The slab's two sides differ, so its energy and stress are their means, and any pair of numbers is in the order of the terminations.", "The slab is bare and stoichiometric. A learned potential (PET-OMat) chose its cut and starting positions, from which r²SCAN+U relaxed it, with its middle held. A reconstruction may have been missed.", "The remaining notes are on the crystal's structure and ground state.", "In our tests on oxides, the gap in r²SCAN with a U missed measured ones by 0.5 eV on average, and was about as often too wide as too narrow.", "r²SCAN+U can choose the wrong magnetic order, or give one to a crystal that really has none."], "caution": "Some of these results are doubtful; see the notes after them.", "structure": {"cell": {"a": 7.289, "b": 7.304, "c": 7.356, "beta": 119.97}, "sites": [["Co", "2a", 0, 0, 0], ["V", "4e", 0.2623, 0.2228, 0.4611], ["P", "4e", 0.252, 0.6234, 0.249], ["O", "4e", 0.0538, 0.7489, 0.1452], ["O", "4e", 0.2274, 0.0027, 0.9058], ["O", "4e", 0.2358, 0.1609, 0.2328], ["O", "4e", 0.2658, 0.5083, 0.0849], ["O", "4e", 0.4406, 0.7512, 0.3601]], "relaxed_in": "r²SCAN+U (U = 2.3 eV on Co and 1 eV on V)", "starting_structure": "a calculated one from the Materials Project", "slab": {"atoms": 180, "thickness_A": 21.9, "surface_cell": {"a": 7.29, "b": 12.74, "gamma": 90.3}}}, "values": {"mean_surface_energy_J_per_m2": 1.28, "ionisation_energy_eV": [7.88, 6.39], "electron_affinity_eV": [6.12, 4.63], "ionisation_energy_hse06_eV": [8.95, 7.52], "electron_affinity_hse06_eV": [5.58, 4.14], "mean_tensile_surface_stress_averaged_over_directions_N_per_m": 0.8, "outer_atoms_move_out_from_slab_middle_A": [{"O": -0.63}, {"P": -0.17}], "moment_within_spheres_of_topmost_atoms_μB": [{"V": 0.0, "Co": 2.51}, {"V": 0.76, "Co": 2.45}], "their_moment_within_spheres_in_the_crystal_μB": [{"V": 0.75, "Co": 2.6}, {"V": 0.75, "Co": 2.6}]}, "ground_state": {"method": "r²SCAN+U", "program": "dft", "energy_above_hull_meV_per_atom": 0, "magnetic_order": "antiferromagnetic"}, "notes_on_the_results": {"notes": ["Relaxing moves O atoms by up to 2.5 Å, so the values are of a face that has rearranged, and may no longer end as it was cut.", "In HSE06 the crystal and the slab may have their open shells in different states, so its band edges are less sure.", "The cut breaks 4.3 Co–O (2.06 to 2.08 Å), 4.3 P–O (1.52 to 1.55 Å) and 4.3 V–O (1.91 to 2.04 Å) bonds per nm², for the two new faces together.", "In the slab's middle, the orbitals that have a U started from the crystal's own filling. Near its faces they went on from a thinner slab's, which had started from that too. The free atoms were slightly shaken. Some or all of the outer Co and V ions ended in another filling than the crystal's. The outer ions' other fillings weren't searched, and one may lie lower.", "Another cut of this face, which the learned potential puts about as low or lower, wasn't calculated to the end or failed a check."]}, "run_times": {"this_property": ["The learned potential PET-OMat, first guess at the structure, which DFT may not use (60 atoms): 10 s on 4 vCPUs (AMD EPYC).", "The learned potential PET-OMat, screening and relaxations of candidate slabs, 7 runs: from 8 s (at most 96 atoms) to 35 min (at most 200 atoms, 10 faces) on 16 vCPUs (AMD EPYC), summing to 57 min.", "r²SCAN+U single point, 19 runs (spin-polarised): from 24 s (60 atoms, 4 k-points, cell with vacuum) to 11 min (180 atoms, 6 k-points, cell with vacuum) on 16 vCPUs (AMD EPYC), summing to 60 min.", "r²SCAN+U single point (120 atoms, 64 k-points, spin-polarised, cell with vacuum): 22 min on 32 vCPUs (AMD EPYC).", "r²SCAN+U relaxation in a fixed cell, 11 runs (spin-polarised): from 1.9 min (60 atoms, 24 k-points, 6 steps) to 24 min (120 atoms, 6 k-points, cell with vacuum, 14 steps) on 16 vCPUs (AMD EPYC), summing to 2.3 h.", "r²SCAN+U single point with band energies, 4 runs (spin-polarised): from 22 s (60 atoms, 12 k-points, bands at 1 k-point) to 14 min (180 atoms, 6 k-points, bands at 17 k-points, cell with vacuum) on 16 vCPUs (AMD EPYC), summing to 33 min.", "HSE06 single point with band energies (60 atoms, 12 k-points, bands at 4 k-points, spin-polarised): 2.6 min on 32 vCPUs (AMD EPYC).", "HSE06 single point, with its SCF unconverged, 3 runs (120 atoms, 2 k-points, spin-polarised, cell with vacuum): 19 to 35 min each on 32 vCPUs (AMD EPYC), summing to 76 min.", "HSE06 single point (120 atoms, 2 k-points, spin-polarised, cell with vacuum): 4.8 h on 32 vCPUs (AMD EPYC).", "HSE06 single point (60 atoms, 4 k-points, spin-polarised, cell with vacuum): 3.1 h on 16 vCPUs (AMD EPYC).", "Together these used 334 vCPU-hours.", "These runs were for 6 cuts of its faces together."]}}